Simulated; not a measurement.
{"material": "amorphous SiO₂/largely crystalline HfO₂ with an oxide layer of 50% Ca and 50% Sr", "family": "dipole layers between amorphous silica and largely crystalline hafnia", "design": {"dopant": "Sr", "codopant": "Ca", "share": 50}, "added_cations_1e14_per_cm2": {"Ca": 3.63, "Sr": 3.63}, "method": "Learned potentials made this structure. NEP89 quenched the two films, and PET-MAD relaxed them, and then, with every mass set to 25 u, melted the middle of the stack at 5000 K, held it at 3200 K for 4.5 ps, cooled it to 1400 K in 9 ps and then to 100 K, and relaxed it. r²SCAN at 500 eV (PAW, Γ point, dipole correction) then relaxed it for up to 12 steps, towards 0.12 eV/Å. Atoms tagged 0 stayed where the potentials put them, and those tagged 2 moved as one body. The undoped stacks' and crystalline oxides' values were calculated beforehand in the DFT code, with the same PAW files. A threshold shift is the vacuum step of a blank, which is the same stack with a layer of HfO₂, less this stack's.", "check_against_measurements": "This method missed its check: for six elements, differences between mean shifts were 0.32 V off, where 0.25 was allowed and predicting no change gives 0.44. That supports a large change's direction, and not its size. The other quantities are unchecked. No measured shift was compared for Ca. Measured with Sr alone, in other stacks: the most negative of five caps of unknown dose (Kirsch et al., Applied Physics Letters, 2008), whose shifts were 0.25 to 0.6 V in size (Sivasubramani et al., VLSI Symposium 2007).", "limits": "There is no silicon channel, gate metal or fixed charge, and the layer was put at the interface by hand. The potentials have no explicit long-range electrostatics. PET-MAD's energies favour large dipoles more than r²SCAN's do, so it probably exaggerates differences between layers. The slab's free faces can set its gap. The melt's height is fixed by an assumed volume for each oxide, which the added thickness mostly repeats.", "note": "This is one small glass. Its step scatters from glass to glass by 0.6 to 1.2 V, depending on the layer, so only the mean of many is a prediction. A state's shares are as the DFT code divides it among the atoms, and another division would give other shares.", "zero_of_the_shifts": "The blank only adds HfO₂ to HfO₂, which should shift nothing, yet its vacuum step lies 0.26 ± 0.05 V from that of the stack with no layer, for an unknown cause. So the zero of these shifts is unsure by about that much, and those from the blank were mostly more negative than the measured ones.", "threshold_shift_of_all_cells_V": {"mean": -1.178, "standard_error": 0.075, "cells": 127, "mean_from_the_stack_with_no_layer": -0.917}, "r2SCAN": {"vacuum_step_hafnia_less_silica_eV": 1.991, "slab_gap_eV": 2.151, "highest_filled_state_shares": {"Si": 0.0, "O": 0.95, "Hf": 0.05, "Ca": 0.0, "Sr": 0.0}, "lowest_empty_state_shares": {"Si": 0.17, "O": 0.67, "Hf": 0.0, "Ca": 0.01, "Sr": 0.15}, "threshold_shift_V": -3.592, "largest_force_left_eV_per_angstrom": 0.081, "dopants": {"Ca": {"effective_coordination_number": 4.29, "oxygen_bond_angstrom": 2.291, "share_of_its_oxygens_on_Si": 0.62, "share_of_its_oxygens_on_Hf": 0.44}, "Sr": {"effective_coordination_number": 4.21, "oxygen_bond_angstrom": 2.454, "share_of_its_oxygens_on_Si": 0.6, "share_of_its_oxygens_on_Hf": 0.4}}, "Si_O_Si_bridges": 43, "oxygens_on_one_Si": 10, "O_O_bonds": 0}, "structure_from_the_learned_potentials": {"cell_angstrom": [10.5, 10.5, 29.0], "elements": "Si Si Si Si O Si O O O O O O O O Si O Si O O O O Si Si O Si O Si Si O Si O Si O O Si O O Si Si O Si O O O Si O Si O O O O O O O O Si O O O Si O O O O O O Si O O O Si O O O O Hf Hf Hf O O Hf O Hf O Hf O O Hf O O Hf Hf O O Hf Hf O O Hf Hf O O O O Hf O O Hf O Hf O O Hf O O O O O O O Hf O O O O Hf Hf O O O O O Hf Hf O O O O O O O O Hf Hf Ca O O Sr O Ca O Ca Sr O Sr Sr O O O Ca", "tags": "1011010101001010100110011001000000101001000111001101111100101101010111101222222221111221111221211111112211122121212122121112112122111222121222221111111111111111", "positions_angstrom": [[4.564, 10.131, 14.268], [0.029, 0.477, 6.335], [7.399, 5.47, 13.443], [1.473, 0.891, 9.972], [0.359, 4.674, 5.695], [0.72, 2.464, 12.301], [9.82, 3.483, 7.717], [8.458, 5.786, 14.556], [0.684, 6.24, 7.905], [3.982, 6.249, 14.638], [0.181, 1.954, 5.683], [3.672, 9.9, 7.987], [2.198, 6.306, 11.453], [10.15, 7.222, 5.706], [4.633, 3.868, 9.639], [7.643, 7.976, 5.784], [10.34, 6.067, 9.32], [6.54, 6.491, 7.582], [8.519, 3.264, 5.415], [5.332, 10.322, 10.144], [1.353, 8.732, 12.139], [5.299, 6.483, 8.594], [2.772, 0.63, 7.385], [6.123, 10.026, 13.88], [4.966, 5.599, 13.631], [7.267, 3.893, 7.637], [9.726, 9.904, 8.855], [2.736, 4.825, 11.633], [4.418, 3.445, 8.086], [9.18, 8.419, 6.211], [9.658, 9.838, 5.535], [4.358, 3.107, 6.516], [4.987, 6.878, 5.504], [2.139, 1.494, 8.613], [9.191, 4.174, 11.256], [1.559, 10.446, 6.543], [6.21, 6.606, 13.001], [0.732, 6.16, 6.275], [6.57, 6.749, 5.994], [5.331, 7.98, 9.193], [3.713, 6.039, 6.166], [9.44, 8.628, 7.83], [3.912, 6.239, 7.77], [5.388, 2.745, 10.468], [4.377, 9.303, 9.372], [3.268, 8.69, 10.391], [8.556, 4.02, 8.592], [9.779, 0.637, 7.779], [6.166, 4.464, 14.001], [1.822, 3.737, 12.455], [2.232, 6.563, 5.773], [0.621, 2.026, 10.719], [5.418, 5.315, 9.694], [0.045, 7.321, 10.322], [8.417, 3.288, 10.04], [0.844, 7.211, 11.798], [7.074, 5.351, 5.344], [8.817, 5.601, 8.915], [8.066, 5.073, 11.978], [9.993, 3.36, 6.106], [10.491, 4.817, 10.457], [2.592, 0.497, 11.133], [3.708, 4.437, 5.818], [0.688, 10.031, 9.585], [3.584, 1.677, 6.427], [4.156, 4.772, 12.44], [7.146, 3.866, 6.012], [3.117, 4.069, 10.244], [3.778, 9.421, 12.94], [8.506, 10.074, 9.874], [2.724, 9.44, 11.72], [5.812, 2.971, 5.782], [0.642, 5.605, 19.945], [0.708, 6.674, 23.603], [7.711, 6.674, 23.596], [4.211, 0.055, 22.126], [5.96, 2.719, 23.226], [7.71, 0.057, 22.127], [5.96, 4.19, 21.834], [9.462, 6.718, 21.641], [9.459, 2.719, 23.233], [6.065, 0.37, 17.908], [4.201, 9.408, 18.205], [7.615, 0.286, 20.03], [0.6, 9.515, 18.094], [5.961, 6.718, 21.641], [9.461, 4.19, 21.842], [4.283, 4.192, 18.394], [2.693, 8.05, 17.835], [7.729, 5.556, 20.035], [7.667, 9.522, 18.485], [7.711, 5.305, 22.123], [7.706, 3.867, 23.654], [2.525, 5.214, 18.081], [0.711, 5.307, 22.129], [7.704, 4.295, 18.466], [4.275, 2.855, 19.898], [7.69, 8.063, 19.88], [0.561, 4.43, 17.56], [2.561, 1.634, 19.376], [9.276, 3.164, 17.889], [3.411, 2.544, 17.522], [2.457, 1.47, 21.644], [2.459, 9.443, 21.842], [9.638, 1.811, 19.428], [0.736, 0.415, 19.963], [6.006, 8.362, 17.966], [0.708, 0.057, 22.129], [5.962, 1.467, 21.643], [5.92, 6.961, 19.53], [2.456, 6.721, 21.645], [9.408, 0.325, 18.072], [4.21, 5.306, 22.125], [9.228, 8.319, 17.896], [4.212, 6.672, 23.599], [4.13, 1.234, 14.211], [9.459, 9.441, 21.837], [4.211, 3.864, 23.652], [4.274, 0.262, 19.859], [5.961, 9.439, 21.837], [6.007, 1.672, 19.54], [0.71, 9.144, 16.163], [7.75, 2.806, 19.858], [0.71, 1.424, 23.604], [0.778, 3.324, 15.998], [9.475, 6.915, 19.51], [2.46, 2.719, 23.229], [9.236, 5.663, 17.906], [7.709, 9.116, 23.654], [0.707, 9.117, 23.654], [0.714, 8.07, 19.52], [4.198, 5.563, 20.011], [2.427, 6.781, 19.464], [2.459, 7.969, 23.23], [4.211, 9.114, 23.653], [0.71, 3.867, 23.656], [0.728, 5.999, 16.144], [7.71, 1.424, 23.603], [4.199, 8.07, 19.758], [4.209, 1.422, 23.598], [2.46, 4.192, 21.84], [9.46, 1.47, 21.647], [5.96, 7.968, 23.226], [9.459, 7.968, 23.227], [4.04, 2.15, 12.211], [4.071, 9.612, 15.727], [6.097, 3.067, 17.919], [6.551, 8.867, 11.846], [0.953, 2.839, 19.097], [0.156, 4.766, 14.387], [9.777, 3.261, 12.467], [9.582, 7.379, 15.886], [5.705, 1.776, 16.012], [1.088, 1.415, 13.373], [6.956, 1.282, 9.3], [1.878, 1.207, 15.68], [5.937, 5.518, 18.089], [0.112, 6.596, 13.034], [2.399, 0.138, 17.981], [2.424, 7.541, 15.702]]}, "structure_after_r2SCAN": {"cell_angstrom": [10.5, 10.5, 29.0], "elements": "Si Si Si Si O Si O O O O O O O O Si O Si O O O O Si Si O Si O Si Si O Si O Si O O Si O O Si Si O Si O O O Si O Si O O O O O O O O Si O O O Si O O O O O O Si O O O Si O O O O Hf Hf Hf O O Hf O Hf O Hf O O Hf O O Hf Hf O O Hf Hf O O Hf Hf O O O O Hf O O Hf O Hf O O Hf O O O O O O O Hf O O O O Hf Hf O O O O O Hf Hf O O O O O O O O Hf Hf Ca O O Sr O Ca O Ca Sr O Sr Sr O O O Ca", "tags": "1011010101001010100110011001000000101001000111001101111100101101010111101222222221111221111221211111112211122121212122121112112122111222121222221111111111111111", "positions_angstrom": [[4.805, 10.172, 14.076], [0.029, 0.477, 6.335], [7.467, 5.434, 13.435], [1.487, 0.874, 9.956], [0.359, 4.674, 5.695], [0.816, 2.543, 12.221], [9.82, 3.483, 7.717], [8.538, 5.637, 14.55], [0.684, 6.24, 7.905], [4.138, 6.318, 14.61], [0.181, 1.954, 5.683], [3.672, 9.9, 7.987], [1.977, 6.432, 11.687], [10.15, 7.222, 5.706], [4.543, 3.954, 9.63], [7.643, 7.976, 5.784], [10.332, 6.083, 9.31], [6.54, 6.491, 7.582], [8.519, 3.264, 5.415], [5.36, 10.277, 10.142], [1.288, 8.905, 12.042], [5.299, 6.483, 8.594], [2.772, 0.63, 7.385], [6.256, 9.976, 13.43], [5.05, 5.68, 13.551], [7.267, 3.893, 7.637], [9.726, 9.904, 8.855], [2.718, 5.032, 11.585], [4.418, 3.445, 8.086], [9.18, 8.419, 6.211], [9.658, 9.838, 5.535], [4.358, 3.107, 6.516], [4.987, 6.878, 5.504], [2.139, 1.494, 8.613], [9.222, 4.157, 11.246], [1.559, 10.446, 6.543], [6.35, 6.618, 12.964], [0.732, 6.16, 6.275], [6.57, 6.749, 5.994], [5.333, 7.98, 9.158], [3.713, 6.039, 6.166], [9.44, 8.628, 7.83], [3.912, 6.239, 7.77], [5.161, 2.789, 10.504], [4.376, 9.29, 9.387], [3.282, 8.643, 10.403], [8.556, 4.02, 8.592], [9.779, 0.637, 7.779], [6.17, 4.451, 13.893], [1.856, 3.853, 12.316], [2.232, 6.563, 5.773], [0.652, 2.046, 10.661], [5.483, 5.306, 9.661], [0.016, 7.404, 10.209], [8.449, 3.275, 10.03], [0.653, 7.438, 11.761], [7.074, 5.351, 5.344], [8.817, 5.601, 8.915], [8.079, 5.017, 11.941], [9.993, 3.36, 6.106], [10.496, 4.863, 10.458], [2.668, 0.475, 11.015], [3.708, 4.437, 5.818], [0.688, 10.029, 9.557], [3.584, 1.677, 6.427], [4.164, 5.002, 12.315], [7.146, 3.866, 6.012], [3.048, 4.44, 10.103], [3.709, 9.428, 12.984], [8.51, 10.075, 9.874], [2.753, 9.461, 11.713], [5.812, 2.971, 5.782], [1.019, 5.956, 19.469], [1.106, 7.065, 23.179], [8.109, 7.065, 23.172], [4.609, 0.446, 21.701], [6.358, 3.111, 22.802], [8.108, 0.448, 21.703], [6.358, 4.581, 21.409], [9.86, 7.11, 21.216], [9.857, 3.11, 22.808], [6.439, 0.783, 17.486], [4.606, 9.793, 17.82], [8.039, 0.716, 19.594], [1.04, 9.856, 17.765], [6.359, 7.109, 21.216], [9.859, 4.581, 21.418], [4.668, 4.623, 17.942], [2.934, 8.524, 17.553], [8.113, 5.965, 19.597], [8.071, 9.936, 18.082], [8.109, 5.696, 21.699], [8.104, 4.258, 23.229], [2.907, 5.673, 17.627], [1.109, 5.698, 21.704], [8.096, 4.697, 18.04], [4.637, 3.254, 19.43], [8.083, 8.487, 19.479], [0.933, 4.857, 17.224], [2.959, 2.019, 19.023], [9.698, 3.587, 17.522], [3.854, 2.997, 16.973], [2.855, 1.862, 21.219], [2.857, 9.834, 21.418], [10.02, 2.19, 19.021], [1.142, 0.802, 19.545], [6.426, 8.764, 17.572], [1.106, 0.448, 21.705], [6.36, 1.858, 21.219], [6.327, 7.353, 19.111], [2.854, 7.112, 21.221], [9.834, 0.741, 17.649], [4.608, 5.697, 21.7], [9.646, 8.732, 17.53], [4.61, 7.063, 23.174], [4.384, 1.264, 14.035], [9.857, 9.833, 21.413], [4.609, 4.256, 23.227], [4.684, 0.661, 19.45], [6.359, 9.83, 21.412], [6.402, 2.086, 19.13], [1.075, 9.528, 15.802], [8.139, 3.22, 19.435], [1.108, 1.816, 23.179], [1.094, 3.73, 15.62], [9.843, 7.321, 19.122], [2.858, 3.11, 22.805], [9.624, 6.091, 17.477], [8.107, 9.507, 23.229], [1.105, 9.508, 23.23], [1.067, 8.451, 19.228], [4.588, 5.949, 19.578], [2.803, 7.168, 19.091], [2.857, 8.36, 22.806], [4.609, 9.505, 23.228], [1.108, 4.258, 23.232], [1.026, 6.389, 15.7], [8.108, 1.815, 23.178], [4.6, 8.441, 19.326], [4.607, 1.814, 23.174], [2.858, 4.583, 21.416], [9.858, 1.861, 21.222], [6.358, 8.359, 22.802], [9.857, 8.359, 22.802], [3.812, 2.196, 12.244], [4.492, 9.661, 15.562], [6.489, 3.488, 17.527], [6.949, 8.748, 11.638], [1.386, 3.209, 18.636], [0.288, 5.074, 14.152], [9.844, 3.243, 12.437], [9.847, 7.714, 15.58], [5.874, 2.268, 15.678], [1.454, 1.503, 13.167], [6.871, 1.35, 9.525], [2.111, 1.609, 15.529], [6.323, 5.94, 17.638], [-0.368, 7.031, 12.87], [2.823, 0.563, 17.596], [2.734, 7.873, 15.477]]}, "run_times": ["melt and quench of 2 cells with the learned potential PET-MAD, 64 runs (160 atoms): 1,929 to 5,325 s each on 4 vCPUs (AMD EPYC, Intel Xeon).", "r²SCAN relaxation, 127 runs (160 atoms): 106 to 887 s each on 16 vCPUs (AMD EPYC, Intel Xeon).", "HSE06 single point, 4 runs (160 atoms): 398 to 723 s each on 16 vCPUs (AMD EPYC, Intel Xeon)."]}